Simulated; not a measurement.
{"formula": "Sr5Ag2O8", "space_group": "I4/mmm", "property": "effective masses", "method": {"name": "r²SCAN without spin–orbit coupling or phonons, as the bare bands' conductivity masses, averaged over each edge's carriers at 300 K", "program": "The DFT code and BoltzTraP2 26.3.1"}, "notes": ["A carrier's mass is the harmonic mean over directions.", "The distance to the next band is the least at one k-point, among the states within 0.1 eV of the edge.", "Coordinates of k are in the reciprocal axes of the conventional cell.", "The remaining notes are on the crystal's structure and ground state.", "In our tests on oxides and fluorides of Cu or Ag that is beyond divalent, the gap in r²SCAN was typically 45 to 65% narrower than HSE06's, which may itself be too wide."], "caution": "Some of these results are doubtful; see the notes after them.", "structure": {"cell": {"a": 8.317, "c": 6.498}, "sites": [["Ag", "4d", 0, 0.5, 0.25], ["Sr", "2a", 0, 0, 0], ["Sr", "8h", 0.2772, 0.2772, 0], ["O", "16n", 0, 0.2573, 0.238]], "relaxed_in": "r²SCAN", "starting_structure": "a calculated one, made by putting other elements into a structure from the Materials Project or the Crystallography Open Database and relaxing it with the learned potential PET-OMat"}, "values": {"electron_mass_mₑ": 0.62, "electron_masses_by_direction_mₑ": {"in the ab plane": 0.44, "along c": 3.1}, "electron_density_of_states_mass_mₑ": 0.81, "effective_density_of_conduction_states_at_300_K_per_cm3": 1.8e+19, "conduction_bottom_at": "zone-boundary point k = (1, 0, 0)", "distance_to_the_next_conduction_band_eV": 1.2, "hole_mass_mₑ": 3.5, "hole_masses_by_direction_mₑ": {"in the ab plane": 4.0, "along c": 2.9}, "hole_density_of_states_mass_mₑ": 5.2, "effective_density_of_valence_states_at_300_K_per_cm3": 3e+20, "valence_top_at": "near k = (1, 0, 0.17)", "distance_to_the_next_valence_band_eV": 0.0}, "ground_state": {"method": "r²SCAN", "program": "dft", "energy_above_hull_meV_per_atom": 0, "magnetic_order": "none"}, "notes_on_the_results": {"notes": ["The gap of these bands, 1.17 eV, is well under HSE06's with spin–orbit coupling, 2.30, so their edges may be other states than the real ones, or have other shapes."], "on_the_method": {"known_error": "We have no test on bands as narrow as its holes', whose masses depend strongly on the functional, and whose real carriers often hop as small polarons."}}, "run_times": {"this_property": ["r²SCAN single point with band energies, 3 runs (15 atoms, 45 k-points): from 14 s (bands at 36 k-points) to 24 s (bands at 30 k-points) on 4 vCPUs, summing to 52 s.", "r²SCAN single point with band energies, 4 runs (15 atoms, 45 k-points): from 12 s (bands at 179 k-points) to 21 s (bands at 320 k-points) on 16 vCPUs (AMD EPYC), summing to 66 s.", "BoltzTraP2, band interpolation and Boltzmann transport (15 atoms, 7 bands, 407 irreducible k-points): 14 s on 4 vCPUs (AMD EPYC).", "Together these used 22 vCPU-minutes."]}}